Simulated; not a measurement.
{"formula": "MnIn2Ti2S6", "space_group": "C2/m", "property": "band gap", "method": {"name": "HSE06, without phonons or spin–orbit coupling", "program": "dft", "known_error": "In our tests on 44 magnetic insulators of 3d metals, HSE06 missed the measured gap, mostly an edge of absorption, by 0.7 eV on average, and was usually too wide."}, "notes": ["The least direct gap is taken within one spin.", "HSE06's band edges were sought on its k-mesh, at points where the ground state's bands lie at or near their edges, and where its own levels pointed to a narrower gap. So a place that symmetry doesn't fix is usually taken from those bands, and is only rough.", "HSE06 can hold up moments and open a false gap in a compound that is really a metal, as many with one d electron or a mixed valence are.", "HSE06 with spin–orbit coupling isn't set up here for magnets.", "Spin–orbit coupling, which is left out, may change this gap.", "Coordinates of k are in the reciprocal axes of the conventional cell.", "The remaining notes are on the crystal's structure and ground state.", "r²SCAN can give a metal moments that are too large, or that the real one lacks, and can choose the wrong order."], "caution": "The crystal's structure or ground state is in some doubt; see the notes after the results.", "values": {"band_gap_eV": 0.17, "gap_type": "indirect", "valence_top_at": "zone-boundary point k = (0, 0, 0.5)", "conduction_bottom_at": "zone-boundary point k = (0, 1, 0.5)", "least_direct_gap_eV": 0.61, "least_direct_gap_at": "near k = (0, 0.33, 0.5)", "band_gap_with_spin_orbit_eV": null}, "structure": {"cell": {"a": 6.159, "b": 10.711, "c": 7.454, "beta": 105.29}, "sites": [["Mn", "2a", 0, 0, 0], ["In", "4h", 0, 0.1624, 0.5], ["Ti", "4g", 0, 0.3332, 0], ["S", "4i", 0.2831, 0, 0.809], ["S", "8j", 0.2349, 0.1745, 0.1947]], "relaxed_in": "r²SCAN", "starting_structure": "a calculated one from the Alexandria database"}, "ground_state": {"method": "r²SCAN", "program": "dft", "energy_above_hull_meV_per_atom": 100, "band_gap_eV": 0.0, "magnetic_order": "ferromagnetic", "kind_of_order_is_decided_in_this_method": false}, "notes_on_the_results": {"notes": ["Both edges belong to the minority spin.", "The remaining notes are on the crystal's structure and ground state.", "The magnetic order is undecided, since the lowest states are too close to rank with confidence.", "The ground state's bands, in r²SCAN, touch or overlap only slightly, and that functional can close a real gap."]}, "run_times": {"this_property": ["HSE06 single point with band energies, 4 runs (11 atoms, 80 k-points, spin-polarised): from 4.9 min (bands at 10 k-points) to 9.5 min (bands at 9 k-points) on 16 vCPUs, summing to 28 min.", "PBEsol+U single point, 2 runs (11 atoms, 12 k-points, spin-polarised): 9 to 13 s each on 4 vCPUs.", "PBEsol+U search for the lowest filling of the orbitals (11 atoms, 12 k-points, spin-polarised, light settings): 9 s on 4 vCPUs (AMD EPYC).", "Together these used 7.4 vCPU-hours."]}}